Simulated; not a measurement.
{"formula": "Ba2V2Te2O11", "space_group": "P2_1/m", "property": "relaxed structure and ground state", "method": {"name": "rVV10", "program": "VASP 6.6.1", "in_general": "The crystal is relaxed with density functional theory in VASP, a plane-wave PAW code, using rVV10, a nonlocal van der Waals functional, with spin. DFT starts from a learned potential's guess (PET-MAD or PET-OMat) where that lies near the starting structure, and from the starting structure too where the guess goes far. A few collinear magnetic orders are tried wherever a moment survives, and the relaxation keeps the starting symmetry unless such an order lowers it. All this is at 0 K, for perfectly ordered crystals, without zero-point energy, spin–orbit coupling or a Hubbard U. VASP gives the energies, forces and stresses, and our own optimiser moves the atoms and the cell, with the stress corrected for the finite cutoff."}, "values": {"volume_Å3_per_atom": 16.47, "density_g_per_cm3": 4.79, "formation_energy_eV_per_atom": -2.342, "band_gap_eV": 3.12, "least_direct_gap_eV": 3.12, "magnetic_order": "none"}, "structure": {"cell": {"a": 7.528, "b": 7.733, "c": 9.641, "beta": 93.59}, "sites": [["Ba", "2e", 0.1281, 0.25, 0.3598], ["Ba", "2e", 0.8671, 0.25, 0.9269], ["V", "2e", 0.3904, 0.25, 0.0787], ["V", "2e", 0.6811, 0.25, 0.5174], ["Te", "4f", 0.2915, 0.0332, 0.7383], ["O", "2e", 0.1928, 0.25, 0.6468], ["O", "2e", 0.3483, 0.25, 0.8918], ["O", "2e", 0.4818, 0.25, 0.4309], ["O", "2e", 0.6195, 0.25, 0.1247], ["O", "2e", 0.6625, 0.25, 0.6891], ["O", "4f", 0.0798, 0.5203, 0.8215], ["O", "4f", 0.1949, 0.567, 0.5436], ["O", "4f", 0.296, 0.073, 0.1448]], "relaxed_in": "rVV10", "starting_structure": "a measured one from the Crystallography Open Database", "before_relaxation": {"space_group": "P2_1/m", "cell": {"a": 7.508, "b": 7.669, "c": 9.571, "beta": 93.57}, "sites": [["Ba", "2e", 0.128, 0.25, 0.3601], ["Ba", "2e", 0.8707, 0.25, 0.9299], ["V", "2e", 0.3898, 0.25, 0.077], ["V", "2e", 0.6846, 0.25, 0.5144], ["Te", "4f", 0.2884, 0.0362, 0.739], ["O", "2e", 0.1929, 0.25, 0.6481], ["O", "2e", 0.3382, 0.25, 0.8904], ["O", "2e", 0.4839, 0.25, 0.437], ["O", "2e", 0.6163, 0.25, 0.1204], ["O", "2e", 0.6766, 0.25, 0.6842], ["O", "4f", 0.0812, 0.5203, 0.8214], ["O", "4f", 0.1947, 0.5665, 0.5503], ["O", "4f", 0.2966, 0.0747, 0.1442]]}}, "measured": ["Measured at an unlisted temperature: a = 7.508 Å, b = 7.669 Å, c = 9.571 Å and β = 93.57° (Zhang et al., Inorganic Chemistry, 2010; COD 4317374). The relaxed volume is 1.8% larger. In the measured cell, the relaxed fractional coordinates put every atom within 0.12 Å of its measured place."], "notes_on_the_results": {"notes": ["Relaxed Ba₂V₂Te₂O₁₁: space group P2_1/m, 34 atoms in the primitive cell, 16.47 Å³ per atom, 4.79 g/cm³", "Neighbours: Ba1 has 10 O at 2.71 to 3.05 Å. Ba2 has 8 O at 2.68 to 3.01 Å [2 more O at 3.66 to 3.76 Å]. V1 and V2 have 4 O at 1.67 to 1.81 Å [VO₄ tetrahedron, angles 103 to 113°]. Te has 4 O at 1.87 to 2.26 Å. O1 has 2 Te at 2.01 Å (113° apart) and 1 Ba at 2.78 Å. O2 has 1 V at 1.81 Å and 2 Te at 2.26 Å. O3, O4 and O5 have 1 V at 1.67 to 1.75 Å and 1 Ba at 2.68 to 2.75 Å. O6 has 1 Te at 1.87 Å and 3 Ba (1 at 2.86, 1 at 2.88 and 1 at 3.01 Å). O7 has 1 V at 1.81 Å, 1 Te at 2.12 Å (V–O–Te 115°) and 2 Ba at 3.01 and 3.05 Å. O8 has 1 V at 1.69 Å and 2 Ba at 2.85 Å. The shortest Ba–V distance is 3.45 Å.", "Formation energy: −2.342 eV per atom, from bcc Ba (space group Im-3m), bcc V (space group Im-3m), trigonal Te (space group P3_121) and O₂ molecules.", "Magnetism: no moments survive from a start with parallel spins.", "Band gap (rVV10): 3.12 eV, direct, at the zone-boundary point k = (0.5, 0, −0.5). Here k is in the reciprocal axes of the conventional cell."]}, "run_times": {"this_calculation": ["The learned potential PET-OMat, first guess at the structure, which DFT may not use (34 atoms): 14 s on 4 vCPUs (Intel Xeon).", "VASP, rVV10 single point, 2 runs (34 atoms): 4.0 min (8 k-points, spin-polarised, light settings) and 5.7 min (36 k-points) on 32 vCPUs (AMD EPYC).", "The learned potential PET-OMat, finite-difference Hessian to precondition DFT's relaxation (34 atoms): 16 s on 4 vCPUs (AMD EPYC).", "VASP, rVV10 relaxation (34 atoms, 8 k-points, 5 steps): 11 min on 32 vCPUs (Intel Xeon).", "VASP, rVV10 single point with band energies (34 atoms, 3×3×3 k-mesh, bands at 71 k-points): 13 min on 32 vCPUs (Intel Xeon).", "Together these used 18 vCPU-hours."]}}